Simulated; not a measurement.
{"reaction": "Ir(nacnac)3 → Ir(nacnac)2 + nacnac", "what": "Loss of nacnac from tris(N,N'-dimethyl-2,4-pentanediiminato)iridium as a radical, in the gas", "ligands": {"nacnac": "N,N'-dimethyl-2,4-pentanediiminato"}, "about": "Each species is calculated as one uncharged molecule in vacuum, in its lowest form found, whatever its form in a real solid, liquid or vapour. Molecules are chosen to fill series, and some have never been made.", "series": ["Loss of nacnac from M(nacnac)3 as a radical, in the gas", "Loss of X from IrX3 as a radical, in the gas"], "method": {"program": "The DFT code, in Gaussian basis sets, with all electrons and scalar relativity (X2C).", "structures": "Shapes, conformers and spins were searched with the learned potential OrbMol-v2. The lowest few of each spin were then relaxed in PBE0-D3(BJ), which also gave the harmonic vibrations. That used x2c-TZVPPall on C and H, and the energies' basis on other atoms.", "energies": "Single points on those structures, each with a search for lower electronic states, in x2c-TZVPPall (quadruple zeta from K on) with added diffuse functions, and with no counterpoise correction. Open shells are unrestricted, and so is a singlet where that lowers it. Each species has the spin that is lowest in ωB97M-V, which is the main method. ωB97M(2) is a double hybrid. Its second-order term can fail badly for a partly filled d shell, above all in the first row.", "thermal_terms": "An ideal gas at 1 bar, of rigid rotors with PBE0-D3(BJ)'s unscaled harmonic vibrations. The entropy of modes under about 100 cm⁻¹ is damped by Grimme's formula. Only one conformer counts, so entropies and free energies of floppy molecules are rough. All the methods share these terms, and the spin–orbit shift.", "charges_and_bond_orders": "Intrinsic charges and spin populations come from the DFT code's own form of intrinsic atomic orbitals, and bond orders are Wiberg–Mayer indices in similar orbitals.", "spin_orbit_coupling": "Its shift is that of self-consistent two-component PBE0, in a triple-zeta basis with spin–orbit core potentials on heavy atoms. A light degenerate radical has its first-order lowering instead, and a free F, Cl or Br atom has its hydride's shift plus that lowering (an atom's from the DFT code's built-in PBE atom)."}, "check_against_measurements": "This reaction counts as unchecked, as the check had too few cases like it. On 30 measured transition metals' bond enthalpies (nearly all to F, Cl or methyl, and none of them to Zr or Hf), ωB97M-V is off by a mean of 18 kJ/mol (4.8%), and passes the marks that were set beforehand.", "check_of_the_search": "Of 139 random reactions that were searched again, with 2.5 times the effort and other random starts, 0 of 263 species and 2 of 32 saddles came out over 4 kJ/mol lower. The largest fall in a barrier was 41 kJ/mol (13%). The reaction enthalpies moved by a mean of 0.1 kJ/mol (0.04%). That leaves out 1 whose repeat hadn't ended.", "products_less_reactants": {"enthalpy_at_298_K_kJ_per_mol": {"ωB97M-V": 361.9, "PBE0-D3(BJ)": 346.8, "r²SCAN-D4": 324.6, "ωB97M(2)": 382.5}, "agreement": "The 4 values agree on its sign. They span 58 kJ/mol, or 16% of ωB97M-V's.", "its_parts_kJ_per_mol": {"ωB97M-V electronic energy": 383.0, "spin–orbit shift": -1.3, "PBE0-D3(BJ) zero-point energy": -24.4, "heating to 298 K": 4.7}, "PBE0-D3(BJ)_entropy_at_298_K_J_per_mol_K": 270, "ωB97M-V_Gibbs_energy_at_1_bar_kJ_per_mol": {"298 K": 281, "500 K": 227, "700 K": 174}, "D3(BJ)_dispersion's_part_of_PBE0's_value_kJ_per_mol": 77.4}, "the_broken_bond_in_PBE0-D3(BJ)": {"ligand": "nacnac", "binds": "by 2 of its 2 possible donor atoms", "distances_Å": {"Ir–N": [2.062, 2.062]}, "sum_of_those_bonds'_orders": 0.95, "ligand's_intrinsic_charge_e": -0.35, "ligand's_Bader_charge_e": -0.45, "electronic_energy_to_part_the_unrelaxed_fragments_kJ_per_mol": 577, "their_relaxation_afterwards_kJ_per_mol": {"the rest": -161, "the ligand": -49}}, "ceilings_on_the_rate": {"method": "A rough ceiling, as no path was searched: the equilibrium constant, times the rate at which the two products would rejoin if every collision of hard spheres 5 Å across did so, and at most kT/h. A barrier to rejoining, a change of spin or the need to line up makes the real rate lower, perhaps by powers of ten. It's the forward rate alone, in the high-pressure limit, so a small molecule at a reactor's pressure can be far slower, and a surface far faster. The rates aren't checked against measurements, and an error of 10 kJ/mol changes one 8-fold at 300 °C. The methods share their entropies, whose error can be tenfold too, and isn't in the spread.", "200 °C": {"log10_of_the_rate_per_s": {"ωB97M-V": -16.3, "PBE0-D3(BJ)": -14.6, "r²SCAN-D4": -12.2, "ωB97M(2)": -18.6}, "spread_across_methods_in_powers_of_ten": 6.4, "in_ωB97M-V": {"set_by": "the products' parting", "ΔH_kJ_per_mol": 361, "log10_of_the_prefactor_of_exp(−ΔH/RT)_per_s": 23.6}}, "300 °C": {"log10_of_the_rate_per_s": {"ωB97M-V": -9.4, "PBE0-D3(BJ)": -8.0, "r²SCAN-D4": -6.0, "ωB97M(2)": -11.3}, "spread_across_methods_in_powers_of_ten": 5.3, "in_ωB97M-V": {"set_by": "the products' parting", "ΔH_kJ_per_mol": 361, "log10_of_the_prefactor_of_exp(−ΔH/RT)_per_s": 23.5}}, "400 °C": {"log10_of_the_rate_per_s": {"ωB97M-V": -4.5, "PBE0-D3(BJ)": -3.4, "r²SCAN-D4": -1.6, "ωB97M(2)": -6.1}, "spread_across_methods_in_powers_of_ten": 4.5, "in_ωB97M-V": {"set_by": "the products' parting", "ΔH_kJ_per_mol": 360, "log10_of_the_prefactor_of_exp(−ΔH/RT)_per_s": 23.4}}}, "species": [{"species": "Ir(nacnac)3", "name": "tris(N,N'-dimethyl-2,4-pentanediiminato)iridium", "formula": "C21H39IrN6", "spin": "singlet", "spins_tried": ["singlet", "triplet", "quintet"], "starts_relaxed": {"by the learned potential": 46, "by DFT, until clearly higher": 4}, "in_PBE0-D3(BJ)": {"bonds_to_the_centre": [{"ligand": "nacnac", "count": 3, "binds": "by 2 of its 2 possible donor atoms", "distances_Å": {"Ir–N": [2.062, 2.062]}, "sum_of_those_bonds'_orders": 0.95, "ligand's_intrinsic_charge_e": -0.35}], "angles_degrees": {"N–Ir–N": [84, 92, 174]}, "centre's_charge_e": {"intrinsic": 1.03, "Bader": 1.35}, "dipole_moment_D": 0.0, "highest_filled_level_eV": -4.64, "orbital_gap_eV": 4.42, "zero_point_energy_kJ_per_mol": 1549.8, "entropy_at_298_K_J_per_mol_K": 788, "strongest_harmonic_infrared_bands_[cm⁻¹,km/mol]": [[1570, 980], [1600, 156], [1649, 490], [3042, 324], [3156, 227]], "atoms_Å": "Ir 0.000 0.000 0.000; C 0.447 -3.196 3.016; C 0.679 -2.261 1.854; N -0.251 -1.413 1.481; C -1.501 -1.358 2.208; C 1.923 -2.408 1.222; C 2.476 -1.689 0.152; C 3.837 -2.167 -0.292; N 1.907 -0.659 -0.427; C 2.582 0.010 -1.518; H 1.330 -3.809 3.180; H 0.239 -2.648 3.937; H -0.398 -3.863 2.832; H -2.341 -1.475 1.520; H -1.583 -2.135 2.964; H -1.617 -0.388 2.696; H 2.549 -3.192 1.620; H 4.134 -3.034 0.293; H 3.839 -2.453 -1.345; H 4.598 -1.394 -0.159; H 2.658 1.081 -1.315; H 3.588 -0.366 -1.686; H 2.014 -0.101 -2.445; C -0.080 2.648 -3.534; C -0.130 1.440 -2.630; N 0.161 1.547 -1.355; C 0.508 2.839 -0.806; C -0.470 0.241 -3.272; C -0.643 -1.045 -2.740; C -0.968 -2.111 -3.756; N -0.568 -1.339 -1.462; C -0.776 -2.703 -1.030; H -0.763 3.430 -3.197; H -0.363 2.366 -4.545; H 0.922 3.081 -3.573; H 1.465 2.782 -0.282; H -0.240 3.158 -0.077; H 0.595 3.611 -1.567; H -0.623 0.319 -4.338; H -0.236 -2.921 -3.739; H -1.951 -2.553 -3.576; H -0.972 -1.682 -4.755; H 0.139 -3.110 -0.593; H -1.089 -3.359 -1.839; H -1.546 -2.740 -0.256; C -3.719 2.105 1.115; C -2.298 1.598 1.085; N -1.936 0.674 0.225; C -2.903 0.157 -0.718; C -1.451 2.165 2.048; C -0.083 1.955 2.276; C 0.485 2.718 3.447; N 0.686 1.190 1.538; C 2.089 1.057 1.868; H -3.822 2.871 1.881; H -4.427 1.305 1.341; H -4.010 2.542 0.158; H -2.613 0.410 -1.740; H -3.907 0.536 -0.543; H -2.945 -0.933 -0.656; H -1.924 2.871 2.714; H 1.259 3.422 3.130; H -0.302 3.284 3.939; H 0.932 2.049 4.184; H 2.705 1.293 0.997; H 2.396 1.716 2.677; H 2.318 0.029 2.156"}}, {"species": "Ir(nacnac)2", "name": "bis(N,N'-dimethyl-2,4-pentanediiminato)iridium", "formula": "C14H26IrN4", "spin": "doublet", "⟨S²⟩_in_ωB97M-V": 0.758, "spins_tried": ["doublet", "quartet"], "starts_relaxed": {"by the learned potential": 38, "by DFT, until clearly higher": 3}, "in_PBE0-D3(BJ)": {"bonds_to_the_centre": [{"ligand": "nacnac", "count": 2, "binds": "by 2 of its 2 possible donor atoms", "distances_Å": {"Ir–N": [2.009, 2.009]}, "sum_of_those_bonds'_orders": 1.16, "ligand's_intrinsic_charge_e": -0.33}], "angles_degrees": {"N–Ir–N": [91, 95, 152]}, "centre's_charge_e": {"intrinsic": 0.67, "Bader": 0.9}, "centre's_intrinsic_spin_population": 0.72, "dipole_moment_D": 0.0, "highest_filled_level_eV": -4.09, "orbital_gap_eV": 2.93, "zero_point_energy_kJ_per_mol": 1029.0, "entropy_at_298_K_J_per_mol_K": 621, "strongest_harmonic_infrared_bands_[cm⁻¹,km/mol]": [[1464, 127], [1522, 252], [1594, 432], [3024, 265], [3050, 118]], "atoms_Å": "Ir 0.000 0.000 0.000; C 1.330 -0.029 4.168; C 0.890 0.462 2.817; N 0.787 -0.394 1.806; C 0.961 -1.801 2.146; C 0.599 1.821 2.716; C 0.089 2.511 1.620; C -0.022 4.004 1.762; N -0.281 1.929 0.485; C -0.623 2.830 -0.609; H 1.446 0.807 4.854; H 0.598 -0.718 4.598; H 2.280 -0.566 4.116; H 1.980 -2.026 2.477; H 0.734 -2.408 1.277; H 0.277 -2.101 2.944; H 0.794 2.412 3.599; H 0.238 4.306 2.774; H 0.652 4.520 1.074; H -1.031 4.359 1.545; H -1.523 3.418 -0.398; H 0.192 3.529 -0.812; H -0.787 2.250 -1.510; C 1.559 -3.005 -2.772; C 0.621 -2.051 -2.086; N 0.987 -1.470 -0.949; C 2.368 -1.695 -0.538; C -0.600 -1.821 -2.716; C -1.601 -0.925 -2.350; C -2.869 -0.972 -3.157; N -1.494 -0.066 -1.342; C -2.708 0.664 -0.998; H 1.074 -3.453 -3.636; H 2.461 -2.495 -3.119; H 1.883 -3.806 -2.105; H 2.587 -1.080 0.327; H 2.561 -2.743 -0.284; H 3.066 -1.409 -1.329; H -0.795 -2.413 -3.598; H -3.714 -1.309 -2.550; H -2.759 -1.662 -3.991; H -3.134 0.009 -3.555; H -3.022 1.348 -1.793; H -3.537 -0.022 -0.801; H -2.536 1.235 -0.093"}}, {"species": "nacnac", "name": "the neutral radical of the N,N'-dimethyl-2,4-pentanediiminato ligand", "formula": "C7H13N2", "smiles": "C[N]C(C)=CC(C)=NC", "spin": "doublet", "⟨S²⟩_in_ωB97M-V": 0.799}], "run_times": ["search over shapes, conformers and spins, with the learned potential OrbMol-v2, 3 runs (22 to 67 atoms): 84 to 1,924 s each on 4 vCPUs (AMD EPYC).", "PBE0-D3(BJ) relaxations and vibrations, in the DFT code (67 atoms): 292 s on one H200.", "single points in four functionals, with PBE0's charges and bond orders, in the DFT code (67 atoms): 81 s on one H200.", "PBE0-D3(BJ) relaxations and vibrations, in the DFT code (45 atoms): 1,230 s on 32 vCPUs (AMD EPYC).", "single points in four functionals, with PBE0's charges and bond orders, in the DFT code (45 atoms): 366 s on 32 vCPUs (AMD EPYC).", "PBE0-D3(BJ) relaxations and vibrations, in the DFT code (22 atoms): 94 s on 8 vCPUs (AMD EPYC).", "single points in four functionals, with PBE0's charges and bond orders, in the DFT code (22 atoms): 58 s on 8 vCPUs (AMD EPYC).", "PBE0 single points without and with spin–orbit coupling, in the DFT code (67 atoms): 95 s on 32 vCPUs (AMD EPYC).", "PBE0 single points without and with spin–orbit coupling, in the DFT code (45 atoms): 360 s on 16 vCPUs (AMD EPYC).", "PBE0 single points without and with spin–orbit coupling, in the DFT code (22 atoms): 46 s on 8 vCPUs (AMD EPYC).", "PBE0-D3(BJ) single points of the two unrelaxed fragments, in the DFT code (45 atoms): 49 s on 32 vCPUs (AMD EPYC)."]}